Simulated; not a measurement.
{"formula": "Fe3CrV2(PO4)6", "space_group": "P1", "property": "electric field gradients and quadrupole couplings", "method": {"name": "r²SCAN+U (U = 2.5 eV on Fe, 1 eV on Cr and 1 eV on V)", "program": "dft", "known_error": "In our tests on 74 crystals, none a known magnet or with a U, 83 quadrupole couplings lay typically 10% from the measured ones, but small ones can be far off, and in four salts with nearly degenerate d orbitals Fe's Mössbauer splittings were mostly 1.6 to 3 times too large."}, "notes": ["The gradients are for atoms at rest. Vzz is the tensor's principal value of largest size. A coupling is the size of eQVzz/h, for the isotope's tabulated quadrupole moment Q (Stone, IAEA, INDC(NDS)-0833, 2021). A site's number counts its element's sites in the structure's order.", "The gradients are those of the magnetic state, whose order, uneven filling of the orbitals or slight distortion can give a site a gradient or an asymmetry that the structure's symmetry forbids. Where it makes a site's atoms differ, the largest is given. An NQR line leaves out the hyperfine field of that order, which would split it.", "The remaining notes are on the crystal's structure and ground state.", "In our tests on oxides, the gap in r²SCAN with a U missed measured ones by 0.5 eV on average, and was about as often too wide as too narrow.", "r²SCAN+U can choose the wrong magnetic order, or give one to a crystal that really has none.", "With a U, an order of the d orbitals can distort a crystal far more than it really does."], "caution": "Some of these results are doubtful; see the notes after them.", "values": {"sites": {"Fe1": {"Vzz_1e21_V_per_m2": 2.6, "asymmetry": 0.23}, "Fe2": {"Vzz_1e21_V_per_m2": 2.41, "asymmetry": 0.33}, "Fe3": {"Vzz_1e21_V_per_m2": 2.72, "asymmetry": 0.22}, "Cr": {"Vzz_1e21_V_per_m2": 0.88, "asymmetry": 0.85, "isotope": "53Cr", "quadrupole_coupling_size_MHz": 3.18, "highest_NQR_line_MHz": 1.77}, "V1": {"Vzz_1e21_V_per_m2": -7.94, "asymmetry": 0.52, "Vzz_axis": "at 58° to its shortest bond (to O)", "isotope": "51V", "quadrupole_coupling_size_MHz": 9.99, "highest_NQR_line_MHz": 2.08}, "V2": {"Vzz_1e21_V_per_m2": -7.92, "asymmetry": 0.52, "Vzz_axis": "at 59° to its shortest bond (to O)", "isotope": "51V", "quadrupole_coupling_size_MHz": 9.95, "highest_NQR_line_MHz": 2.07}, "P1": {"Vzz_1e21_V_per_m2": 2.18, "asymmetry": 0.46}, "P2": {"Vzz_1e21_V_per_m2": 2.42, "asymmetry": 0.43}, "P3": {"Vzz_1e21_V_per_m2": 2.32, "asymmetry": 0.43}, "P4": {"Vzz_1e21_V_per_m2": 2.32, "asymmetry": 0.53}, "P5": {"Vzz_1e21_V_per_m2": 2.28, "asymmetry": 0.51}, "P6": {"Vzz_1e21_V_per_m2": 2.39, "asymmetry": 0.53}, "O1": {"Vzz_1e21_V_per_m2": 10.2, "asymmetry": 0.11, "isotope": "17O", "quadrupole_coupling_size_MHz": 6.31, "highest_NQR_line_MHz": 1.89}, "O2": {"Vzz_1e21_V_per_m2": 10.0, "asymmetry": 0.57, "isotope": "17O", "quadrupole_coupling_size_MHz": 6.2, "highest_NQR_line_MHz": 1.76}, "O3": {"Vzz_1e21_V_per_m2": 9.87, "asymmetry": 0.57, "isotope": "17O", "quadrupole_coupling_size_MHz": 6.11, "highest_NQR_line_MHz": 1.73}, "O4": {"Vzz_1e21_V_per_m2": 10.3, "asymmetry": 0.11, "isotope": "17O", "quadrupole_coupling_size_MHz": 6.4, "highest_NQR_line_MHz": 1.92}, "O5": {"Vzz_1e21_V_per_m2": 10.3, "asymmetry": 0.11, "isotope": "17O", "quadrupole_coupling_size_MHz": 6.35, "highest_NQR_line_MHz": 1.9}, "O6": {"Vzz_1e21_V_per_m2": 9.85, "asymmetry": 0.6, "isotope": "17O", "quadrupole_coupling_size_MHz": 6.1, "highest_NQR_line_MHz": 1.72}, "O7": {"Vzz_1e21_V_per_m2": 10.2, "asymmetry": 0.72, "isotope": "17O", "quadrupole_coupling_size_MHz": 6.29, "highest_NQR_line_MHz": 1.75}, "O8": {"Vzz_1e21_V_per_m2": 10.1, "asymmetry": 0.11, "isotope": "17O", "quadrupole_coupling_size_MHz": 6.28, "highest_NQR_line_MHz": 1.88}, "O9": {"Vzz_1e21_V_per_m2": 10.3, "asymmetry": 0.11, "isotope": "17O", "quadrupole_coupling_size_MHz": 6.37, "highest_NQR_line_MHz": 1.91}, "O10": {"Vzz_1e21_V_per_m2": 10.1, "asymmetry": 0.7, "isotope": "17O", "quadrupole_coupling_size_MHz": 6.27, "highest_NQR_line_MHz": 1.74}, "O11": {"Vzz_1e21_V_per_m2": 9.88, "asymmetry": 0.61, "isotope": "17O", "quadrupole_coupling_size_MHz": 6.11, "highest_NQR_line_MHz": 1.73}, "O12": {"Vzz_1e21_V_per_m2": 10.9, "asymmetry": 0.13, "isotope": "17O", "quadrupole_coupling_size_MHz": 6.77, "highest_NQR_line_MHz": 2.03}, "O13": {"Vzz_1e21_V_per_m2": 10.2, "asymmetry": 0.11, "isotope": "17O", "quadrupole_coupling_size_MHz": 6.32, "highest_NQR_line_MHz": 1.89}, "O14": {"Vzz_1e21_V_per_m2": 9.85, "asymmetry": 0.56, "isotope": "17O", "quadrupole_coupling_size_MHz": 6.1, "highest_NQR_line_MHz": 1.74}, "O15": {"Vzz_1e21_V_per_m2": 9.73, "asymmetry": 0.77, "isotope": "17O", "quadrupole_coupling_size_MHz": 6.02, "highest_NQR_line_MHz": 1.66}, "O16": {"Vzz_1e21_V_per_m2": 11.0, "asymmetry": 0.13, "isotope": "17O", "quadrupole_coupling_size_MHz": 6.81, "highest_NQR_line_MHz": 2.04}, "O17": {"Vzz_1e21_V_per_m2": 10.1, "asymmetry": 0.11, "isotope": "17O", "quadrupole_coupling_size_MHz": 6.26, "highest_NQR_line_MHz": 1.87}, "O18": {"Vzz_1e21_V_per_m2": 10.4, "asymmetry": 0.69, "isotope": "17O", "quadrupole_coupling_size_MHz": 6.44, "highest_NQR_line_MHz": 1.79}, "O19": {"Vzz_1e21_V_per_m2": 9.72, "asymmetry": 0.75, "isotope": "17O", "quadrupole_coupling_size_MHz": 6.02, "highest_NQR_line_MHz": 1.66}, "O20": {"Vzz_1e21_V_per_m2": 10.2, "asymmetry": 0.11, "isotope": "17O", "quadrupole_coupling_size_MHz": 6.29, "highest_NQR_line_MHz": 1.88}, "O21": {"Vzz_1e21_V_per_m2": 10.9, "asymmetry": 0.12, "isotope": "17O", "quadrupole_coupling_size_MHz": 6.77, "highest_NQR_line_MHz": 2.03}, "O22": {"Vzz_1e21_V_per_m2": 10.1, "asymmetry": 0.55, "isotope": "17O", "quadrupole_coupling_size_MHz": 6.23, "highest_NQR_line_MHz": 1.78}, "O23": {"Vzz_1e21_V_per_m2": 10.1, "asymmetry": 0.86, "isotope": "17O", "quadrupole_coupling_size_MHz": 6.23, "highest_NQR_line_MHz": 1.69}, "O24": {"Vzz_1e21_V_per_m2": 10.3, "asymmetry": 0.1, "isotope": "17O", "quadrupole_coupling_size_MHz": 6.36, "highest_NQR_line_MHz": 1.9}}}, "structure": {"cell": {"a": 8.299, "b": 8.301, "c": 8.377, "alpha": 61.71, "beta": 61.73, "gamma": 62.06}, "sites": [["Fe", "1a", 0, 0, 0], ["Fe", "1a", 0.2102, 0.2098, 0.2035], ["Fe", "1a", 0.5009, 0.5003, 0.5001], ["Cr", "1a", 0.714, 0.7139, 0.7094], ["V", "1a", 0.3549, 0.354, 0.352], ["V", "1a", 0.8572, 0.8558, 0.852], ["P", "1a", 0.1051, 0.8047, 0.3988], ["P", "1a", 0.309, 0.6043, 0.8978], ["P", "1a", 0.4044, 0.1043, 0.8037], ["P", "1a", 0.6056, 0.9025, 0.3084], ["P", "1a", 0.8066, 0.4024, 0.1011], ["P", "1a", 0.9011, 0.3105, 0.6017], ["O", "1a", 0.0316, 0.8473, 0.2448], ["O", "1a", 0.1037, 0.7599, 0.9115], ["O", "1a", 0.1064, 0.2944, 0.4481], ["O", "1a", 0.1775, 0.9617, 0.3569], ["O", "1a", 0.249, 0.0286, 0.8486], ["O", "1a", 0.2598, 0.6012, 0.4132], ["O", "1a", 0.2912, 0.4508, 0.1009], ["O", "1a", 0.3479, 0.5302, 0.7453], ["O", "1a", 0.3653, 0.1737, 0.9596], ["O", "1a", 0.4186, 0.2589, 0.6026], ["O", "1a", 0.4514, 0.1081, 0.2906], ["O", "1a", 0.4652, 0.6778, 0.8539], ["O", "1a", 0.5285, 0.749, 0.3499], ["O", "1a", 0.6036, 0.4153, 0.2559], ["O", "1a", 0.6099, 0.9493, 0.7874], ["O", "1a", 0.6756, 0.8608, 0.4644], ["O", "1a", 0.7496, 0.3498, 0.5251], ["O", "1a", 0.7604, 0.9163, 0.1058], ["O", "1a", 0.7921, 0.6075, 0.9456], ["O", "1a", 0.8505, 0.2488, 0.0257], ["O", "1a", 0.8569, 0.4662, 0.674], ["O", "1a", 0.9134, 0.1059, 0.7575], ["O", "1a", 0.9507, 0.7888, 0.602], ["O", "1a", 0.9623, 0.362, 0.1725]], "relaxed_in": "r²SCAN+U (U = 2.5 eV on Fe, 1 eV on Cr and 1 eV on V)", "starting_structure": "a calculated one from the Materials Project"}, "ground_state": {"method": "r²SCAN+U", "program": "dft", "energy_above_hull_meV_per_atom": 39, "magnetic_order": "ferrimagnetic"}, "notes_on_the_results": {"notes": ["By Löwdin's projections, V1's d orbitals hold 3.11 electrons, and dxy + dx²−y² − (dxz + dyz)/2 − dz² is −0.42, with z along the axis of Vzz; V2's d orbitals hold 3.11 electrons, and dxy + dx²−y² − (dxz + dyz)/2 − dz² is −0.42, with z along the axis of Vzz. These counts move charge from anions to cations, so they compare only between sites with like neighbours, and to about 0.03 electron. A positive imbalance makes Vzz more positive, but uneven p orbitals, which aren't counted, often outweigh it.", "Where the asymmetry is near 1, Vzz's sign and axis say little.", "The remaining notes are on the crystal's structure and ground state.", "The crystal's structure is within 0.1 Å of space group R3.", "The crystal's relaxation began in space group R3 with 36 atoms in the primitive cell, and didn't keep that symmetry.", "The electrons with a U may settle in several states, and this is the lowest that a search found in this cell."]}, "run_times": {"this_property": ["r²SCAN+U single point with electric field gradients (36 atoms, 5×5×5 k-mesh, spin-polarised): 3.4 min on 16 vCPUs (AMD EPYC).", "r²SCAN+U single point (36 atoms, 5×5×5 k-mesh, spin-polarised): 5.2 min on 16 vCPUs (AMD EPYC).", "Together these used 2.3 vCPU-hours."]}}